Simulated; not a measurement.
{"formula": "MgCoMnO4", "space_group": "P2/m", "property": "band gap", "method": {"name": "HSE06, without phonons or spin–orbit coupling", "program": "dft", "known_error": "In our tests on 44 magnetic insulators of 3d metals, HSE06 missed the measured gap, mostly an edge of absorption, by 0.7 eV on average, and was usually too wide."}, "notes": ["Whether the gap is direct is judged in the zone of the magnetic cell, which is twice as large as the crystal's primitive cell and folds its bands.", "Excitations within a partly filled d shell can absorb light far below this gap.", "The remaining notes are on the crystal's structure and ground state.", "r²SCAN+U can choose the wrong magnetic order, or give one to a crystal that really has none."], "caution": "The crystal's structure or ground state is in some doubt; see the notes after the results.", "values": {"band_gap_eV": 3.0, "gap_type": "indirect, but nearly direct", "least_direct_gap_eV": 3.02, "sizes_of_the_largest_moments_within_atomic_spheres_μB": {"Mn": 2.69, "Co": 2.63}}, "structure": {"cell": {"a": 5.175, "b": 2.913, "c": 5.134, "beta": 108.88}, "sites": [["Mg", "1a", 0, 0, 0], ["Co", "1g", 0.5, 0, 0.5], ["Mn", "1f", 0, 0.5, 0.5], ["O", "2m", 0.2075, 0, 0.71], ["O", "2n", 0.2221, 0.5, 0.2692]], "relaxed_in": "r²SCAN+U (U = 2.3 eV on Co and 1.7 eV on Mn)", "starting_structure": "a calculated one from the Materials Project"}, "ground_state": {"method": "r²SCAN+U", "program": "dft", "energy_above_hull_meV_per_atom": 30, "band_gap_eV": 2.14, "magnetic_order": "antiferromagnetic"}, "notes_on_the_results": {"notes": ["The remaining notes are on the crystal's structure and ground state.", "In rougher runs, whose k-points may differ, another magnetic order lies only 0.5 meV per Co or Mn atom above the one that is given, and has a gap in r²SCAN+U that is about 0.3 eV narrower."]}, "run_times": {"this_property": ["HSE06 single point with band energies (14 atoms, 48 k-points, bands at 4 k-points, spin-polarised): 43 s on 16 vCPUs (AMD EPYC)."]}}